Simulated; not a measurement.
{"fragment": "Si(CH3)2(OC(CF3)(CHC(CF3)(O)))", "formula": "SiC7H7O2F6", "face": "Ir(111)", "about": "Part of a network of reactions for the thermal atomic layer deposition of Ir on itself. The slab was cut from the crystal at rev-vdW-DF2's lattice (a = 3.859 Å), and is 11.1 Å thick, with its lowest 67% of atoms held. In rev-vdW-DF2's tests of this slab with Cl, CO and an adatom, a finer k-mesh than the energies' moved an energy of adsorption by up to 0.02 eV (1.0%), a wider cell (where the site was the same) by 0.05 eV (2.3%), and more held layers by 0.06 eV (2.9%), where the percentages are of those energies' mean size.", "method": "Plane-wave PAW DFT. rev-vdW-DF2 made the structures and vibrations, from starts that learned potentials proposed, and r²SCAN+rVV10, optB88-vdW and RPBE are single points on those structures. optB88-vdW is close kin to rev-vdW-DF2, so their agreement shows little, and RPBE has no dispersion, so it binds large fragments too weakly. A star marks what is adsorbed. Each fragment is alone in its cell on a clean face, where a film that grows is crowded and rough. Energies are electronic, with no zero-point energy unless they say so. The slab is Ir150, with its lowest 100 atoms held, in a cell of 1.61 nm² by 30 Å, with a dipole correction. Its k-mesh is 2×2 shifted for structures and 3×3 shifted for energies, which are extrapolated from a Gaussian smearing of 0.2 eV. Each energy had a search for lower electronic states. rev-vdW-DF2's also tested for a magnet, and the other methods have spin only where it found one. Free molecules and solids were relaxed in rev-vdW-DF2 too, in cells and meshes of their own, and each method has one cutoff for them and the slab. Atoms count as bonded within 1.22 times the sum of their covalent radii plus 0.1 Å, and hollows of different stacking aren't told apart. Wavenumbers are with the slab held still, so by the reduced mass the stretch of a bond to one of its atoms is too low, by up to about half where that atom is much the lighter.", "search": "The learned potential PET-MAD relaxed 112 starts, which were made by docking it at random sites. It then tried 96 changes to the lowest. Another learned potential relaxed 144 more starts. DFT relaxed 4 of the proposed structures.", "known_errors": ["Against 9 binding energies of H, O and small molecules on Ru, Rh and Ir, derived from measurements, the mean absolute error was 0.33 eV (29% of the mean size) in rev-vdW-DF2, 0.49 (43%) in r²SCAN+rVV10, 0.33 (29%) in optB88-vdW and 0.29 (25%) in RPBE. In rev-vdW-DF2, all of them were too strong. RPBE's error is mostly that of NH₃ and two alkanes, which it binds too weakly or not at all. In rev-vdW-DF2, 7 differences between them of over 0.2 eV (0.61 on average) were 25% off, and 100% had the right sign. So rev-vdW-DF2 missed our pass mark (0.2 eV and 25%, with differences under 50% off and 85% right in sign). Trends between faces are barely tested. No measured case had a halogen, a precursor or a large ligand, or was on Mo or a compound.", "A random 75 early fragments were searched again, about three times as hard and from another seed. In rev-vdW-DF2 that found a state over 0.1 eV lower (3% of a mean formation energy) in 6 of them, by at most 0.8 eV. The larger ones among them had had about 50 to 65 starts on PET-MAD, where later ones have 112."], "first_starts_that_became_something_else_on_PET-MAD": {"cyclo[C(CF3)CHC(CF3)OSi(CH3)2O]*": 4, "Si(CH3)2(OC(CF3)(CHC(CF)(O)))* + 2 F*": 2, "cyclo[C(CF3)(O)CHC(CF3)OSi(CH3)2]*": 1, "SiF(CH3)2(OC(CF3)(CHCCF2O))*": 1, "others": 2}, "formation_energy_eV": {"reaction": "7 CH4(g) + SiH4(g) + 2 H2O(g) + 6 HF(g) → Si(CH3)2(OC(CF3)(CHC(CF3)(O)))* + 17.5 H2(g)", "rev-vdW-DF2": 6.8, "r²SCAN+rVV10": 6.85, "optB88-vdW": 6.47, "RPBE": 11.5, "range": "5.03 eV, 64% of their mean size (0.38 eV without RPBE)", "signs": "agree"}, "in_rev-vdW-DF2": {"bonded": "Si to 1 Ir; C to 1 Ir (×3); O to 1 Ir", "bonds_to_the_slab_Å": {"Si5–Ir(s)": [2.4], "C11–Ir(s)": [2.21], "C12–Ir(s)": [2.19], "C14–Ir(s)": [2.15], "O15–Ir(s)": [2.03]}, "own_bonds_Å": {"C1–Si5": 1.87, "Si5–C6": 1.88, "Si5–O10": 1.7, "O10–C11": 1.35, "C11–C12": 1.45, "C12–C14": 1.5, "C14–O15": 1.38, "C14–C16": 1.54, "C16–F17": 1.36, "C16–F18": 1.36, "C16–F19": 1.35, "C11–C20": 1.54, "C20–F21": 1.36, "C20–F22": 1.35, "C20–F23": 1.35}, "bader_charge_e": -0.16, "bader_charges_e": {"C1": -0.72, "Si5": 2.58, "C6": -0.72, "O10": -1.31, "C11": 0.59, "C12": -0.09, "C14": 0.51, "O15": -0.92, "C16": 1.75, "F17": -0.61, "F18": -0.64, "F19": -0.64, "C20": 1.74, "F21": -0.64, "F22": -0.64, "F23": -0.61}, "work_function_eV": {"clean": 5.75, "with_it": 5.7}, "d_band_centre_of_the_bonded_atoms_when_clean_eV": -2.13, "largest_move_of_a_slab_atom_Å": 0.29, "wavenumbers_cm-1": "44 55 59 63 64 72 81 106 124 137 160 173 175 184 190 208 215 224 251 287 295 307 330 392 398 460 474 496 513 528 557 600 610 637 661 677 692 706 732 751 774 792 823 844 927 979 1020 1067 1081 1084 1096 1137 1174 1206 1222 1230 1271 1355 1381 1386 1391 1401 2921 2924 2995 2998 3000 3010 3018", "poses_and_their_eV_above_it_on_the_structures_mesh": [["Si to 1 Ir; C to 1 Ir (×3); O to 1 Ir", 0.0], ["Si to 1 Ir; C to 1 Ir (×2); O to 1 Ir", 0.06], ["Si to 1 Ir; C to 1 Ir (×3); O to 1 Ir", 0.07], ["Si to 2 Ir; O to 1 Ir (×2); C to 1 Ir (×3)", 0.11]], "structure_Å": "C1 0.00 0.00 3.24; H2 0.07 -0.19 4.32; H3 -0.53 0.95 3.09; H4 1.03 0.09 2.85; Si5 -0.93 -1.43 2.46; C6 -2.63 -1.51 3.27; H7 -2.50 -1.66 4.35; H8 -3.17 -0.56 3.11; H9 -3.25 -2.33 2.88; O10 -0.05 -2.77 3.02; C11 0.19 -3.98 2.47; C12 1.54 -4.38 2.14; H13 1.81 -5.42 2.39; C14 2.70 -3.44 2.06; O15 2.38 -2.11 1.99; C16 3.73 -3.66 3.18; F17 3.18 -3.34 4.38; F18 4.11 -4.96 3.26; F19 4.83 -2.91 3.03; C20 -0.67 -5.02 3.20; F21 -0.45 -6.30 2.80; F22 -1.99 -4.76 3.07; F23 -0.38 -4.98 4.52; Ir(s) -0.89 -1.67 0.08; Ir(s) 0.42 -4.12 0.27; Ir(s) 3.27 -4.05 0.08; Ir(s) 1.89 -1.68 0.06"}, "run_times": ["a search for a fragment's poses with the learned potential PET-MAD (173 atoms): 2,201 s on 16 vCPUs (Intel Xeon).", "relaxations with a learned potential, and not DFT (173 atoms): 43 s on one shared H100.", "rev-vdW-DF2 relaxation of a slab, 5 runs (150 to 173 atoms): 177 to 1,854 s each on 16 vCPUs (AMD EPYC, Intel Xeon).", "a run of the DFT code that needed more memory, 3 runs (150 to 173 atoms): 260 to 1,249 s each on 16 vCPUs (AMD EPYC, Intel Xeon).", "rev-vdW-DF2 single point on a slab, with a search for lower electronic states, 3 runs (150 to 173 atoms): 943 to 1,172 s each on 32 vCPUs (AMD EPYC, Intel Xeon).", "r²SCAN+rVV10 single point on a slab, with a search for lower electronic states, 2 runs (150 to 173 atoms): 475 to 1,038 s each on 16 vCPUs (AMD EPYC, Intel Xeon).", "optB88-vdW single point on a slab, with a search for lower electronic states, 2 runs (150 to 173 atoms): 189 to 337 s each on 16 vCPUs (AMD EPYC, Intel Xeon).", "RPBE single point on a slab, with a search for lower electronic states, 2 runs (150 to 173 atoms): 123 to 252 s each on 16 vCPUs (AMD EPYC).", "rev-vdW-DF2 single point on a slab, with a search for lower electronic states (150 atoms): 111 s on 16 vCPUs (AMD EPYC).", "rev-vdW-DF2 force constants of an adsorbate by finite differences in the DFT code, 4 runs (173 atoms): 2,036 to 2,963 s each on 16 vCPUs (AMD EPYC, Intel Xeon)."]}